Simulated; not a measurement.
{"formula": "Mg2Al3TiS8", "space_group": "R-3m", "property": "a calculation that gave no result", "of": {"calculation": "magnetocrystalline anisotropy", "settings": {"functional": "r2SCAN", "self-consistent": false}}, "method": {"name": "magnetocrystalline anisotropy, for the crystal as relaxed in r²SCAN", "program": "dft"}, "notes": ["The remaining notes are on the crystal's structure and ground state.", "r²SCAN can choose the wrong magnetic order, or give one to a crystal that really has none."], "caution": "The crystal's structure or ground state is in some doubt; see the notes after the results.", "structure": {"cell": {"a": 7.232, "c": 17.81}, "sites": [["Mg", "6c", 0, 0, 0.3745], ["Al", "9d", 0.5, 0, 0.5], ["Ti", "3a", 0, 0, 0], ["S", "6c", 0, 0, 0.2376], ["S", "18h", 0.1532, 0.8468, 0.0894]], "relaxed_in": "r²SCAN", "starting_structure": "a calculated one from the Materials Project"}, "ground_state": {"method": "r²SCAN", "program": "dft", "energy_above_hull_meV_per_atom": 48, "magnetic_order": "antiferromagnetic"}, "notes_on_the_results": {"notes": ["The anisotropy is not settled, since second variation couldn't be solved, and self-consistent runs alone aren't made for an order of so low a symmetry. The finest k-mesh has 36 points, with a smearing of 0.05 eV.", "The remaining notes are on the crystal's structure and ground state.", "In its magnetic order, a distortion strains the crystal by up to 0.5% and shifts atoms by up to 0.03 Å, which is averaged out in the structure that is given.", "Without a U, the gap in r²SCAN of a compound with moments on an open d shell can be several times too narrow."]}, "run_times": {"this_calculation": ["r²SCAN single point with force-theorem magnetic anisotropy, stopped by an error (28 atoms, 36 k-points, spin-polarised): 82 s on 16 vCPUs (AMD EPYC).", "r²SCAN single point (28 atoms, 36 k-points, spin-polarised): 26 s on 16 vCPUs (AMD EPYC).", "pymatgen, Ewald sums of magnetic dipoles: 2 s on 4 vCPUs (AMD EPYC).", "Together these used 29 vCPU-minutes."]}}